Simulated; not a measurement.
{"formula": "Na3EuTi2Nb2O12", "space_group": "P1", "property": "orbital make-up of the electronic states", "method": {"name": "r²SCAN, with Löwdin's projections of the states", "program": "our DFT code", "known_error": "In our tests on 61 crystals, our DFT code and VASP agreed within 0.05 eV on a centre and 1 point on a share nine times in ten, but another choice of orbitals often changes a share by 10 to 60% of itself, and typically moves a centre by 0.1 eV, or by 0.3 for an early metal's d and 0.7 for a metal's p."}, "notes": ["Our DFT code projects the states on free atoms' orbitals, made orthogonal by Löwdin's method, and our own script averages over energy, so counts and shares are approximate.", "A shell's centre is the mean energy of the middle 80% of its filled states, over all its element's atoms, and its marks are the means around their 10% and 90% points. Its count includes its share of the bonds, so a formally empty shell has one too.", "What a shell has below the lowest energy that is counted, as in the 2s bands of N, O and F, is left out, so its count can be short.", "Energies are from the valence-band top, and states are counted down to −12 eV. A shell may have gaps between its marks, so its centre is a mean and needn't be a level. Weight in a distant band can pull a mark far out, and the centre too.", "The shares of the highest filled and the lowest empty state are means over any states that are degenerate with them. Those within 0.3 eV can differ, since a flatter band nearby can outweigh that state.", "The rest of the states lies in shells that aren't named, such as most elements' outer s, or in no orbital, as between the atoms. Most metals' empty p shells aren't projected on, so their neighbours' counts and shares take in part of that weight.", "The d shell of Eu is wide enough to take in part of the neighbours' states, so its weight in the filled states can be too high.", "These states are calculated without spin–orbit coupling, which would split Eu 4f.", "The remaining notes are on the crystal's structure and ground state.", "r²SCAN puts Eu's filled 4f levels too high, which narrows the gap of a compound of divalent Eu or closes it, and its volume can be 5% too small. It also binds trivalent Eu too weakly, by about 0.6 eV for each Eu atom beyond its usual error, in our test against measurement.", "Beside the open 4f shell of trivalent Ce, Eu or Yb, the gap in r²SCAN usually opens at the 4f levels, and was 4 to 8 times too narrow in our tests on five oxides.", "r²SCAN can choose the wrong magnetic order, or give one to a crystal that really has none."], "caution": "The crystal's structure or ground state is in some doubt; see the notes after the results.", "structure": {"cell": {"a": 5.433, "b": 5.499, "c": 7.726, "alpha": 90, "beta": 89.92, "gamma": 90.04}, "sites": [["Na", "1a", 0, 0, 0], ["Na", "1a", 0.003, 0.9496, 0.5017], ["Na", "1a", 0.4897, 0.4885, 0.0032], ["Eu", "1a", 0.4909, 0.4405, 0.5022], ["Ti", "1a", -0.0084, 0.4694, 0.2575], ["Ti", "1a", 0.5057, 0.969, 0.7506], ["Nb", "1a", -0.0067, 0.4765, 0.7616], ["Nb", "1a", 0.5022, 0.9701, 0.24], ["O", "1a", 0.0493, 0.4651, 0.0041], ["O", "1a", 0.204, 0.2157, 0.2993], ["O", "1a", 0.2047, 0.2144, 0.7032], ["O", "1a", 0.2875, 0.6972, 0.2897], ["O", "1a", 0.2888, 0.6998, 0.7137], ["O", "1a", 0.4238, 0.9953, 0.999], ["O", "1a", 0.5576, 0.0038, 0.5032], ["O", "1a", 0.6889, 0.2929, 0.7682], ["O", "1a", 0.6918, 0.2945, 0.2364], ["O", "1a", 0.7816, 0.7888, 0.7869], ["O", "1a", 0.7856, 0.786, 0.2131], ["O", "1a", 0.9127, 0.5212, 0.4994]], "relaxed_in": "r²SCAN", "starting_structure": "a calculated one from the Materials Project"}, "values": {"filled_shells": {"Eu 5d": {"electrons_per_atom": 1.1, "centre_eV": -2.89, "lower_mark_eV": -4.4, "upper_mark_eV": -1.0}, "Eu 4f": {"electrons_per_atom": 6.2, "centre_eV": -0.82, "lower_mark_eV": -1.6, "upper_mark_eV": -0.1}, "Ti 3d": {"electrons_per_atom": 1.9, "centre_eV": -3.12, "lower_mark_eV": -4.5, "upper_mark_eV": -1.4}, "Nb 4d": {"electrons_per_atom": 2.5, "centre_eV": -3.69, "lower_mark_eV": -4.6, "upper_mark_eV": -1.9}, "O 2p": {"electrons_per_atom": 4.9, "centre_eV": -2.19, "lower_mark_eV": -4.2, "upper_mark_eV": -0.6}}, "shares_within_0.3_eV_of_the_valence_band_top_percent": {"O 2p": 51, "Eu 4f": 46, "Eu 5d": 1, "Ti 3d": 1, "the rest": 1}, "shares_within_0.3_eV_of_the_conduction_band_bottom_percent": {"Eu 4f": 82, "O 2p": 15, "Eu 5d": 1, "the rest": 1}, "shares_of_the_highest_filled_state_percent": {"O 2p": 76, "Eu 4f": 22, "the rest": 1}, "shares_of_the_lowest_empty_state_percent": {"Eu 4f": 88, "O 2p": 9, "Eu 5d": 1, "Nb 4d": 1, "Ti 3d": 1, "the rest": 1}, "other_spins_edge_below_the_valence_band_top_eV": 0.16, "other_spins_edge_above_the_conduction_band_bottom_eV": 2.16, "top_and_bottom_have_opposite_spins": false}, "ground_state": {"method": "r²SCAN", "program": "our DFT code", "energy_above_hull_meV_per_atom": 11, "magnetic_order": "ferromagnetic", "kind_of_order_is_decided_in_this_method": false}, "notes_on_the_results": {"notes": ["The remaining notes are on the crystal's structure and ground state.", "Its Eu has a moment of about 6 μB, which marks it as trivalent, or nearly so. The real trivalent ion has no moment in its ground state, since its orbital moment, which is left out here, cancels its spin. r²SCAN also puts its one empty majority-spin 4f level at or just above the Fermi level, which closes any real gap or makes it far too narrow.", "The magnetic order is undecided, since the lowest states are too close to rank with confidence."]}, "run_times": {"this_property": ["Our DFT code, r²SCAN single point with density of states (20 atoms, 144 k-points, 700-point k-mesh for the density of states, spin-polarised): 6.7 min on 16 vCPUs (Intel Xeon)."]}}